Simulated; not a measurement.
{"formula": "Mn7(HPO4)4(PO4)2", "space_group": "P-1", "property": "a calculation that gave no result", "of": {"calculation": "magnetocrystalline anisotropy", "settings": {"functional": "r2SCAN", "self-consistent": false}}, "method": {"name": "magnetocrystalline anisotropy, for the crystal as relaxed in r²SCAN+U (U = 1.7 eV on Mn)", "program": "dft"}, "notes": ["The remaining notes are on the crystal's structure and ground state.", "In our tests on oxides of divalent Mn or Ni, the gap in r²SCAN with a U was mostly too narrow, by up to 1.8 eV.", "r²SCAN+U can choose the wrong magnetic order, or give one to a crystal that really has none."], "caution": "The crystal's structure or ground state is in some doubt; see the notes after the results.", "structure": {"cell": {"a": 6.622, "b": 8.063, "c": 9.748, "alpha": 104.17, "beta": 109.74, "gamma": 101.02}, "sites": [["Mn", "1a", 0, 0, 0], ["Mn", "2i", 0.0514, 0.7149, 0.513], ["Mn", "2i", 0.2815, 0.8163, 0.2821], ["Mn", "2i", 0.3876, 0.454, 0.113], ["H", "2i", 0.1808, 0.8749, 0.8099], ["H", "2i", 0.3703, 0.4217, 0.5548], ["P", "2i", 0.0828, 0.5792, 0.8259], ["P", "2i", 0.2296, 0.1419, 0.7808], ["P", "2i", 0.4157, 0.2336, 0.3759], ["O", "2i", 0.0228, 0.1655, 0.665], ["O", "2i", 0.0481, 0.5445, 0.6554], ["O", "2i", 0.1062, 0.7784, 0.9014], ["O", "2i", 0.1245, 0.5401, 0.1677], ["O", "2i", 0.2105, 0.9339, 0.7322], ["O", "2i", 0.2249, 0.185, 0.9423], ["O", "2i", 0.262, 0.0618, 0.2427], ["O", "2i", 0.2803, 0.2979, 0.476], ["O", "2i", 0.2961, 0.5346, 0.9098], ["O", "2i", 0.3849, 0.8028, 0.512], ["O", "2i", 0.4469, 0.2384, 0.7753], ["O", "2i", 0.4905, 0.3861, 0.3212]], "relaxed_in": "r²SCAN+U (U = 1.7 eV on Mn)", "starting_structure": "a measured one from the Crystallography Open Database"}, "ground_state": {"method": "r²SCAN+U", "program": "dft", "energy_above_hull_meV_per_atom": 0, "magnetic_order": "ferrimagnetic", "kind_of_order_is_decided_in_this_method": false}, "notes_on_the_results": {"notes": ["The anisotropy is not settled, since the spins' response to spin–orbit coupling comes out unstable. An unstable response may be the method's fault, or the calculated collinear order may be no minimum.", "The remaining notes are on the crystal's structure and ground state.", "The magnetic order is undecided, since the lowest states are too close to rank with confidence.", "The gap depends on the order: in r²SCAN+U and on the same k-points, another state, with opposed spins and no net moment, has a gap that is 0.19 eV wider."]}, "run_times": {"this_calculation": ["r²SCAN single point with force-theorem magnetic anisotropy, stopped by an error, 3 runs (41 atoms, 24 k-points, spin-polarised): 79 s to 2.2 min each on 16 vCPUs (AMD EPYC), summing to 5.2 min."]}}